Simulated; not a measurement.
{"formula": "YPu4O10", "space_group": "I4/m", "property": "band gap", "method": {"name": "HSE06, without phonons or spin–orbit coupling", "program": "The DFT code, with its own PAW data", "known_error": "We have no test on such magnets, and in our tests on four magnetic dioxides of actinides HSE06 missed the measured gap by 0.3 eV on average."}, "notes": ["HSE06 with spin–orbit coupling isn't set up here for magnets.", "Spin–orbit coupling, which is left out, splits a partly filled f shell, and may change this gap markedly.", "The remaining notes are on the crystal's structure and ground state.", "A partly filled 5f shell has several states in r²SCAN, and a calculation can end in one that is up to 0.1 eV per atom above the lowest, with another gap and another ranking of the magnetic orders.", "r²SCAN can give a metal moments that are too large, or that the real one lacks, and can choose the wrong order."], "caution": "The crystal's structure or ground state is in some doubt; see the notes after the results.", "values": {"band_gap_eV": 0.88, "gap_type": null, "least_direct_gap_eV": null, "band_gap_with_spin_orbit_eV": null}, "structure": {"cell": {"a": 8.494, "c": 5.338}, "sites": [["Y", "2a", 0, 0, 0], ["Pu", "8h", 0.2009, 0.3994, 0], ["O", "4d", 0, 0.5, 0.25], ["O", "16i", 0.1017, 0.2032, 0.2535]], "relaxed_in": "r²SCAN", "starting_structure": "a guess, made by putting other elements into another crystal's structure, and relaxing or resizing it with learned potentials"}, "ground_state": {"method": "r²SCAN", "program": "dft", "energy_above_hull_meV_per_atom": 9, "band_gap_eV": 0.0, "band_gap_with_spin_orbit_eV": 0.0, "magnetic_order": "ferromagnetic"}, "notes_on_the_results": {"notes": ["By itself the majority spin has a gap of 0.88 eV, and the minority spin one of 4.44.", "The band edges were sought over the whole zone, but the least direct gap wasn't.", "HSE06's state is the lowest that the DFT code found in a search among other orbitals, spin states and valences, in the ground state's cell and magnetic order.", "It lies 11 meV per atom below the state that HSE06 reaches without a search, which has no gap.", "Atoms of Pu whose moments are alike in size in r²SCAN, at about 3.51 μB, have from 3.41 to 3.79 μB in it.", "Its electrons have less symmetry than the structure, which wasn't relaxed in that state.", "A distortion would probably widen the gap.", "The search can miss a lower state, and doesn't try orders of the charges or orbitals that need a larger cell.", "The gap is from a k-mesh of 125 points, and changes by under 1% on one of 343.", "The structure was relaxed as a metal's, since r²SCAN leaves it no gap.", "The remaining notes are on the crystal's structure and ground state.", "The ground state's moments on plutonium are the spins alone, without the orbital moments that spin–orbit coupling brings. The real moments on plutonium, and their order, may be quite different, or they may vanish.", "r²SCAN puts the filled 5f levels of plutonium too high and the empty ones too low, which can close a gap, and then makes its magnetic order unreliable. Such salts are usually insulators, so the real crystal may well have a gap."]}, "run_times": {"this_property": ["HSE06 single point (15 atoms, 5×5×5 k-mesh, spin-polarised): 1.8 min on 16 vCPUs (Intel Xeon).", "HSE06 search for a lower state of the electrons (15 atoms, 5×5×5 k-mesh, spin-polarised): 59 min on 16 vCPUs (Intel Xeon).", "HSE06 single point with a search for the band edges (15 atoms, 5×5×5 k-mesh, spin-polarised): 1.9 min on 16 vCPUs (Intel Xeon).", "HSE06 single point with a search for the band edges, on a denser k-mesh (15 atoms, 7×7×7 k-mesh, spin-polarised): 4.9 min on 16 vCPUs (Intel Xeon).", "Together these used 18 vCPU-hours."]}}